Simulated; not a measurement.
{"formula": "SnB2S4", "space_group": "Cccm", "property": "large polarons", "method": {"name": "r²SCAN, by Fröhlich's model and Feynman's solution of it, from the band masses, the Born charges and the vibrations at Γ", "program": "dft", "known_error": "In our tests on six simple semiconductors and halides, the electrons' coupling lay within 20% of the value that follows from measurements in five (listed by Devreese, arXiv:cond-mat/0004497) and was half of it in CuCl (whose measured phonon we took from memory), and holes, edges of d or f bands and compounds of Pb, Bi or Po weren't tested."}, "notes": ["Spin–orbit coupling is left out. Where an edge is made of the levels of Sn, other than s levels, it can change that carrier's mass severalfold, and the other values change with the mass.", "Masses are in electron masses, at the polar phonons' energy from each band edge, and α is the Fröhlich coupling. The model leaves out short-range forces, which can trap a carrier whatever its α.", "Here k is in the reciprocal vectors of the cell that is given.", "The remaining notes are on the crystal's structure and ground state.", "The gap in r²SCAN is typically 20 to 30% too narrow, by our tests."], "caution": "Some of these results are doubtful; see the notes after them.", "values": {"electron_frohlich_coupling": null, "electron_polaron_binding_meV": null, "electron_polaron_mass_m_e": null, "hole_frohlich_coupling": null, "hole_polaron_binding_meV": null, "hole_polaron_mass_m_e": null, "mean_longitudinal_polar_phonon_meV": null}, "structure": {"cell": {"a": 5.167, "b": 10.068, "c": 10.076}, "sites": [["Sn", "4a", 0, 0, 0.25], ["B", "8l", 0.0004, 0.2542, 0], ["S", "8k", 0.25, 0.25, 0.1428], ["S", "8l", 0.2439, 0.8923, 0]], "relaxed_in": "r²SCAN", "starting_structure": "a calculated one, made by putting other elements into a structure from the Materials Project or the Crystallography Open Database and relaxing it with the learned potential PET-OMat"}, "ground_state": {"method": "r²SCAN", "program": "dft", "energy_above_hull_meV_per_atom": 47, "magnetic_order": "none"}, "notes_on_the_results": {"notes": ["A vibration at Γ is imaginary, at 27i cm⁻¹, so the crystal would distort. That vibration's kinetic energy is 99% Sn.", "ε∞ is 7.78. What follows is for the undistorted crystal, and leaves out any vibration that stays imaginary with the long wave's own field. By the others, 1/ε∞ − 1/ε₀, as a mean over directions, is 0.110. The longitudinal polar modes that screen most lie between 13 and 84 meV. One mean stands for them only roughly. Of all this, only ε∞ counts as a value.", "Electrons, at a point near k = (0.23, 1, 0): the conductivity mass is 0.75, and α uses ⟨√m⟩² = 0.76. Summed over the polar modes, α is 2.62, and with a mean phonon of 20 meV the length √(ħ/2mω) is 15.7 Å. The polaron is bound by 55.0 meV, and its mass is 1.3. None of these numbers for the electrons counts as a value, since the crystal would distort.", "Holes, at a point near k = (0.39, 0.17, 0): the conductivity mass is 0.65, and α uses ⟨√m⟩² = 0.83. Summed over the polar modes, α is 2.76, and with a mean phonon of 20 meV the length √(ħ/2mω) is 15.1 Å. The polaron is bound by 57.5 meV, and its mass is 1.6. With the band's anisotropy, the coupling is taken to add to the polaron's mass as α = 3.90 would in a round band. By direction and band, the masses run from about 0.39 to 8.2 or more, so one mass stands for them only roughly. None of these numbers for the holes counts as a value, since the crystal would distort.", "The remaining notes are on the crystal's structure and ground state.", "Another structure of this formula, one built by analogy with a form of SrB₂S₄, in space group P2_1/c, lies 27 meV per atom below the crystal."]}, "run_times": {"this_property": ["r²SCAN DFPT Γ-point phonons, permittivity and Born charges with their ground state (14 atoms, 81 k-points, further k-points of its own for the field's response): 78 s on 16 vCPUs (Intel Xeon).", "r²SCAN DFPT Γ-point phonons with their ground state (14 atoms, 288 k-points): 1.9 min on 16 vCPUs (Intel Xeon).", "r²SCAN single point with band energies, 2 runs (14 atoms, 48 k-points): 6 s (bands at 197 k-points) and 12 s (bands at 99 k-points) on 16 vCPUs.", "r²SCAN single point with band energies, 3 runs (14 atoms, 48 k-points): from 11 s (bands at 1 k-point) to 14 s (bands at 4 k-points) on 4 vCPUs (Intel Xeon), summing to 37 s.", "Together these used 59 vCPU-minutes."]}}